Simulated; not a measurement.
{"formula": "Ba2ZnSbN", "space_group": "P2_1/m", "property": "band gap under pressure", "method": {"name": "r²SCAN+rVV10, from cells of slightly less and more volume with the shape and atoms relaxed, at 0 K", "program": "dft", "known_error": "In our tests of r²SCAN on nine mostly stiff crystals without moments, the gap's dE/d ln V was on average 1.0 eV from the measured one and its dE/dP 7 meV per GPa, though a soft crystal's error per GPa can be many times that."}, "notes": ["The slopes leave out spin–orbit coupling, which can change them.", "The remaining notes are on the crystal's structure and ground state.", "Without spin–orbit coupling, a narrow gap in r²SCAN+rVV10 of a compound of Sb, Te, Hg or Tl can be too wide as well as too narrow."], "caution": "Some of these results are doubtful; see the notes after them.", "values": {"gap_slope_with_pressure_meV_per_GPa": -11.8, "gap_slope_with_log_volume_eV": 0.52, "least_direct_gap_slope_with_log_volume_eV": 0.96, "hydrostatic_bulk_modulus_GPa": 44.3}, "structure": {"cell": {"a": 7.335, "b": 4.35, "c": 9.362, "beta": 108.84}, "sites": [["Ba", "2e", 0.1893, 0.25, 0.3709], ["Ba", "2e", 0.201, 0.25, 0.9654], ["Zn", "2e", 0.5541, 0.25, 0.7582], ["Sb", "2e", 0.6644, 0.25, 0.3005], ["N", "2e", 0.8281, 0.25, 0.831]], "relaxed_in": "r²SCAN+rVV10", "starting_structure": "a calculated one from the Alexandria database"}, "ground_state": {"method": "r²SCAN+rVV10", "program": "dft", "energy_above_hull_meV_per_atom": 0, "band_gap_eV": 0.61, "band_gap_with_spin_orbit_eV": 0.59, "magnetic_order": "none"}, "notes_on_the_results": {"notes": ["With 2% less and more volume (steps of 0.02 in ln V), and the shape and atoms relaxed, the pressure changes by +0.92 and −0.85 GPa, which is a bulk modulus of 44.3 GPa. Each 1% of volume changes a by 0.32%, b by 0.25% and c by 0.47%, and the angles too.", "The r²SCAN+rVV10 gap changes by −10 meV when squeezed and by +11 meV when stretched, so dE/d ln V is 0.52 eV and dE/dP is −11.8 meV per GPa.", "The least direct gap changes by −20 meV when squeezed and by +18 meV when stretched, so its dE/d ln V is 0.96 eV and its dE/dP is −21.6 meV per GPa.", "A slope of under 1 eV in the volume is within the method's error, so even its sign is unsure."]}, "run_times": {"this_property": ["r²SCAN+rVV10 relaxation in a fixed cell, 7 runs (10 atoms, 140 k-points): from 10 s (1 step) to 20 s (4 steps) on 16 vCPUs (AMD EPYC), summing to 1.9 min.", "r²SCAN+rVV10 single point with band energies, 3 runs (10 atoms, 96 k-points, bands at 49 k-points): 8 s each on 16 vCPUs (AMD EPYC), summing to 24 s.", "Together these used 38 vCPU-minutes."]}}